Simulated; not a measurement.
{"formula": "CaSn2P2", "space_group": "R-3m", "property": "plasma frequency and Fermi velocity", "method": {"name": "r²SCAN+rVV10", "program": "The DFT code and BoltzTraP2 26.3.1", "known_error": "In our tests on 28 metals, its plasma frequencies missed the measured ones by 13% in the median and were mostly too high, most of all in the magnets Fe and FeSn, at 1.7 and 2.6 times the measured."}, "notes": ["BoltzTraP2 interpolated the bands from 564 irreducible k-points. The sums over the Fermi surface are at 300 K, without spin–orbit coupling. The plasma frequency is Drude's, unscreened. All electrons are taken to have one mean free path λ, which isn't calculated. Correlations that make electrons heavier are left out."], "caution": "Some of these results are doubtful; see the notes after them.", "values": {"plasma_frequency_eV": 1.11, "rms_fermi_velocity_1e5_m_per_s": 3.67, "resistivity_times_mean_free_path_1e-16_ohm_m2": 153, "lowest_plasma_frequency_eV": 0.89, "highest_plasma_frequency_eV": 1.21, "resistivity_times_mean_free_path_along_best_axis_1e-16_ohm_m2": 133, "resistivity_times_mean_free_path_along_worst_axis_1e-16_ohm_m2": 218}, "structure": {"cell": {"a": 4.042, "c": 25.676}, "sites": [["Ca", "3a", 0, 0, 0], ["Sn", "6c", 0, 0, 0.212], ["P", "6c", 0, 0, 0.4027]], "relaxed_in": "r²SCAN+rVV10", "starting_structure": "a calculated one from the Alexandria database"}, "ground_state": {"method": "r²SCAN+rVV10", "program": "dft", "energy_above_hull_meV_per_atom": 0, "magnetic_order": "none"}, "notes_on_the_results": {"notes": ["The plasma frequency is 1.21 eV in the ab plane and 0.89 along c, with a root mean square of 1.11. On their own k-mesh, these sums have 0.085 states per eV and atom at the Fermi level.", "The resistivity times λ is 133 × 10⁻¹⁶ Ω m² in the ab plane and 218 along c, with a harmonic mean of 153.", "In this method it has few carriers, whose number rests on a slight overlap of the bands, so these figures are only rough."]}, "run_times": {"this_property": ["r²SCAN+rVV10 single point with band energies (5 atoms, 400 k-points, bands at 80 k-points): 10 s on 4 vCPUs (AMD EPYC).", "r²SCAN+rVV10 single point with band energies, 4 runs (5 atoms, 400 k-points): from 7 s (bands at 320 k-points) to 11 s (bands at 564 k-points) on 16 vCPUs (AMD EPYC), summing to 38 s.", "BoltzTraP2, band interpolation and Boltzmann transport, 3 runs (5 atoms): from 3 s (2 bands, 80 irreducible k-points) to 5 s (3 bands, 564 irreducible k-points) on 4 vCPUs (AMD EPYC), summing to 11 s.", "Together these used 12 vCPU-minutes."]}}